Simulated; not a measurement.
{"formula": "C32H26N2O4", "space_group": "P-1", "property": "band gap", "method": {"name": "HSE06, without phonons or spin–orbit coupling, but for the values that name the coupling", "program": "dft", "known_error": ""}, "notes": ["Coordinates of k are in the reciprocal axes of the conventional cell."], "structure": {"cell": {"a": 4.524, "b": 8.837, "c": 14.185, "alpha": 76.12, "beta": 87, "gamma": 82.92}, "sites": [["C", "2i", 0.0277, 0.0321, 0.0937], ["C", "2i", 0.0618, 0.0605, 0.1848], ["C", "2i", 0.0713, 0.539, 0.3346], ["C", "2i", 0.0775, 0.5878, 0.593], ["C", "2i", 0.1439, 0.722, 0.6358], ["C", "2i", 0.149, 0.4005, 0.8279], ["C", "2i", 0.1942, 0.8738, 0.9734], ["C", "2i", 0.216, 0.9082, 0.0657], ["C", "2i", 0.2726, 0.9701, 0.2489], ["C", "2i", 0.2909, 0.8474, 0.5622], ["C", "2i", 0.3208, 0.2442, 0.7082], ["C", "2i", 0.3744, 0.305, 0.8951], ["C", "2i", 0.3879, 0.752, 0.9503], ["C", "2i", 0.3976, 0.3352, 0.9854], ["C", "2i", 0.4329, 0.8168, 0.1315], ["C", "2i", 0.4578, 0.8491, 0.223], ["H", "2i", 0.0671, 0.2275, 0.3368], ["H", "2i", 0.0699, 0.365, 0.4686], ["H", "2i", 0.0765, 0.8449, 0.793], ["H", "2i", 0.1561, 0.6187, 0.3718], ["H", "2i", 0.1614, 0.8859, 0.4961], ["H", "2i", 0.2521, 0.4869, 0.2945], ["H", "2i", 0.2823, 0.5341, 0.5636], ["H", "2i", 0.2458, 0.4262, 0.007], ["H", "2i", 0.2944, 0.9921, 0.32], ["H", "2i", 0.2854, 0.6764, 0.6992], ["H", "2i", 0.3092, 0.9506, 0.5904], ["H", "2i", 0.3769, 0.7224, 0.881], ["H", "2i", 0.5134, 0.8024, 0.5407], ["O", "2i", 0.0224, 0.493, 0.1515], ["O", "2i", 0.2929, 0.2201, 0.6279], ["N", "2i", 0.1392, 0.365, 0.7374]], "relaxed_in": "r²SCAN+rVV10", "starting_structure": "a measured one from the Crystallography Open Database"}, "values": {"band_gap_eV": 1.38, "gap_type": "indirect, but nearly direct", "valence_top_at": "zone-boundary point k = (0.5, 0, 0)", "conduction_bottom_at": "zone-boundary point k = (0.5, 0.5, 0)", "least_direct_gap_eV": 1.39, "least_direct_gap_at": "zone-boundary point k = (0.5, 0.5, 0)", "band_gap_with_spin_orbit_eV": 1.38}, "ground_state": {"method": "r²SCAN+rVV10", "program": "dft", "energy_above_hull_meV_per_atom": 130, "band_gap_eV": 0.98, "magnetic_order": "none"}, "notes_on_the_results": {"notes": ["Spin–orbit coupling doesn't change the gap in r²SCAN on this structure, and so is taken not to change HSE06's."]}, "run_times": {"this_property": ["HSE06 single point with band energies (64 atoms, 30 k-points, bands at 6 k-points): 58 s on 32 vCPUs (Intel Xeon).", "r²SCAN single point, 2 runs (64 atoms): 5 s (24 k-points) and 11 s (80 k-points) on 16 vCPUs (AMD EPYC).", "r²SCAN single point with band energies, 3 runs (64 atoms, 24 k-points): from 9 s (bands at 45 k-points) to 47 s (bands at 126 k-points) on 16 vCPUs, summing to 66 s.", "r²SCAN+SOC single point with band energies (64 atoms, 24 k-points, with a search for the band edges over many further k-points): 26 s on 16 vCPUs (Intel Xeon).", "Together these used 60 vCPU-minutes.", "Of these, the runs added for a study of the band edges with spin–orbit coupling (methods run: r²SCAN, r²SCAN+SOC) used 29 vCPU-minutes.", "A calculation may also rest on runs that weren't added for it."]}}